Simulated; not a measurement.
{"formula": "MgRuSi", "space_group": "I4mm", "property": "electric field gradients and quadrupole couplings", "method": {"name": "r²SCAN", "program": "dft", "known_error": "In our tests on 74 crystals, 83 quadrupole couplings of various elements lay typically 10% from the measured ones, and within 25% four times in five, though small ones can be far off."}, "notes": ["The gradients are for atoms at rest. Vzz is the tensor's principal value of largest size. A coupling is the size of eQVzz/h, for the isotope's tabulated quadrupole moment Q (Stone, IAEA, INDC(NDS)-0833, 2021)."], "caution": "Some of these results are doubtful; see the notes after them.", "values": {"sites": {"Mg": {"Vzz_1e21_V_per_m2": -1.05, "asymmetry": 0.0, "Vzz_axis": "along c (along its bonds to Ru and Si)", "isotope": "25Mg", "quadrupole_coupling_size_MHz": 5.03, "highest_NQR_line_MHz": 1.51}, "Ru": {"Vzz_1e21_V_per_m2": -1.88, "asymmetry": 0.0, "isotope": "101Ru", "quadrupole_coupling_size_MHz": 20.9, "highest_NQR_line_MHz": 6.27}, "Si": {"Vzz_1e21_V_per_m2": -0.07, "asymmetry": 0.0}}}, "structure": {"cell": {"a": 3.081, "c": 9.199}, "sites": [["Mg", "2a", 0, 0, 0], ["Ru", "2a", 0, 0, 0.3091], ["Si", "2a", 0, 0, 0.6937]], "relaxed_in": "r²SCAN", "starting_structure": "a calculated one from the Open Quantum Materials Database"}, "ground_state": {"method": "r²SCAN", "program": "dft", "energy_above_hull_meV_per_atom": 43, "magnetic_order": "none"}, "notes_on_the_results": {"notes": ["At Ru and Si, a coarser mesh of k-points may change the gradient by up to a quarter, or by 0.04 × 10²¹ V/m² where it is small.", "The remaining notes are on the crystal's structure and ground state.", "The crystal lies 43 meV per atom above another structure of this formula, one from OQMD in space group Pnma."]}, "run_times": {"this_property": ["r²SCAN single point with electric field gradients (3 atoms, 23,328 k-points): 15 s on 16 vCPUs (AMD EPYC).", "r²SCAN single point with electric field gradients (3 atoms, 9,600 k-points): 30 s on 4 vCPUs (Intel Xeon).", "Together these used 6.0 vCPU-minutes."]}}